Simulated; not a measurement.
{"formula": "HgMnCl6", "space_group": "R-3m", "property": "effective masses", "method": {"name": "r²SCAN+U+rVV10 without spin–orbit coupling or phonons, as the bare bands' conductivity masses, averaged over each edge's carriers at 300 K", "program": "The DFT code and BoltzTraP2 26.3.1"}, "notes": ["A carrier's mass is the harmonic mean over directions.", "The distance to the next band is the least at one k-point, among the states within 0.1 eV of the edge.", "The masses are averaged over magnetic domains.", "Spin–orbit coupling on its heavy atoms can change the masses markedly.", "The moments are held in their order, which a real crystal may have lost at 300 K. Another order, even of nearly the same energy, can halve or double a heavy mass.", "These masses can depend strongly on the U, and with the same U two codes differed by a quarter in one of our tests. Real carriers in such a crystal may hop as small polarons, which are left out.", "The remaining notes are on the crystal's structure and ground state.", "In our tests on five chlorides and bromides, the gap in r²SCAN with a U was up to 1.5 eV too narrow.", "r²SCAN+U+rVV10 can choose the wrong magnetic order, or give one to a crystal that really has none."], "caution": "Some of these results are doubtful; see the notes after them.", "values": {"electron_mass_mₑ": 5.5, "electron_masses_by_direction_mₑ": {"in the ab plane": 4.0, "along c": 21}, "electron_density_of_states_mass_mₑ": 7.3, "effective_density_of_conduction_states_at_300_K_per_cm3": 5e+20, "distance_to_the_next_conduction_band_of_its_spin_eV": 0.02, "hole_mass_mₑ": 3.0, "hole_masses_by_direction_mₑ": {"in the ab plane": 4.3, "along c": 1.8}, "hole_density_of_states_mass_mₑ": 6.8, "effective_density_of_valence_states_at_300_K_per_cm3": 4.5e+20, "distance_to_the_next_valence_band_of_its_spin_eV": 0.0}, "structure": {"cell": {"a": 12.234, "c": 6.505}, "sites": [["Hg", "3a", 0, 0, 0], ["Mn", "3b", 0, 0, 0.5], ["Cl", "18h", 0.0883, 0.9117, 0.2937]], "relaxed_in": "r²SCAN+U+rVV10 (U = 1.7 eV on Mn)", "starting_structure": "a calculated one from the Alexandria database"}, "ground_state": {"method": "r²SCAN+U+rVV10", "program": "dft", "energy_above_hull_meV_per_atom": 145, "magnetic_order": "antiferromagnetic"}, "notes_on_the_results": {"notes": ["The gap of these bands, 0.99 eV, is well under HSE06's, 1.86, but HSE06 can overstate the gaps of such compounds, so either may be the nearer.", "The magnetic cell is twice as large as the crystal's primitive cell. That folds the bands, so the next band can be the same one, brought from another wavevector."], "on_the_method": {"known_error": "We have no test on magnets or on bands as narrow as its electrons', whose masses depend strongly on the functional and the U, and whose real carriers often hop as small polarons."}}, "run_times": {"this_property": ["r²SCAN+U+rVV10 single point with band energies, 6 runs (16 atoms, 108 k-points, spin-polarised): from 19 s (bands at 32 k-points) to 1.8 min (bands at 320 k-points) on 16 vCPUs (Intel Xeon), summing to 7.2 min.", "BoltzTraP2, band interpolation and Boltzmann transport (16 atoms, 16 bands, 762 irreducible k-points): 25 s on 4 vCPUs (AMD EPYC).", "Together these used 2.0 vCPU-hours."]}}